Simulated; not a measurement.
{"formula": "Al2AsP", "space_group": "P-4m2", "property": "surface energy and band edges", "of": {"face": "(1 0 0)", "terminations": ["AlP, with AlAs at 1.97 Å beneath it as cut", "AlAs, with AlP at 1.97 Å beneath it as cut"]}, "method": {"name": "r²SCAN on a slab, with HSE06 for the band edges that are marked so", "program": "dft", "known_error": "In our tests on ten faces, ionisation energies were on average 0.4 eV off in HSE06 and 0.8 in r²SCAN, and up to 1.1 and 1.7 too low (MgO), and seven faces' affinities 0.3 and 0.4 eV off on average, and up to 0.9 and 1.2; the surface energy is untested."}, "notes": ["The band edges are the crystal's own, and leave out the face's states in the gap, which either side may hold.", "The cut breaks 4.5 Al–As (2.44 Å) and 4.5 Al–P (2.39 Å) bonds per nm², for the two new faces together.", "The slab's two sides differ, so its energy and stress are their means, and any pair of numbers is in the order of the terminations.", "The slab is bare and stoichiometric. A learned potential (PET-OMat) chose its cut and starting positions, from which r²SCAN relaxed it, with its middle held. A reconstruction may have been missed.", "The remaining notes are on the crystal's structure and ground state.", "The gap in r²SCAN is typically 20 to 30% too narrow, by our tests."], "structure": {"cell": {"a": 3.943, "c": 5.578}, "sites": [["Al", "2g", 0, 0.5, 0.2581], ["As", "1a", 0, 0, 0], ["P", "1c", 0.5, 0.5, 0.5]], "relaxed_in": "r²SCAN", "starting_structure": "a calculated one, made by putting other elements into a structure from the Materials Project or the Crystallography Open Database and relaxing it with the learned potential PET-OMat", "slab": {"atoms": 24, "thickness_A": 23.7, "surface_cell": {"a": 3.94, "b": 5.58, "gamma": 90.0}}}, "values": {"mean_surface_energy_J_per_m2": 0.93, "ionisation_energy_eV": [5.68, 5.78], "electron_affinity_eV": [4.09, 4.18], "ionisation_energy_hse06_eV": [5.9, 5.99], "electron_affinity_hse06_eV": [3.99, 4.08], "empty_surface_states_below_conduction_bottom_eV": 0.26, "mean_tensile_surface_stress_averaged_over_directions_N_per_m": 0.6, "outer_atoms_move_out_from_slab_middle_A": [{"Al": -0.42, "P": 0.12}, {"Al": -0.5, "As": 0.25}]}, "ground_state": {"method": "r²SCAN", "program": "dft", "energy_above_hull_meV_per_atom": 7, "magnetic_order": "none"}, "run_times": {"this_property": ["The learned potential PET-OMat, first guess at the structure, which DFT may not use (4 atoms): 9 s on 4 vCPUs (AMD EPYC).", "The learned potential PET-OMat, screening and relaxations of candidate slabs, 3 runs (at most 128 atoms): from 26 s (1 face) to 2.5 min (12 faces) on 16 vCPUs (Intel Xeon), summing to 3.4 min.", "r²SCAN single point, 10 runs: from 6 s (8 atoms, 80 k-points) to 38 s (32 atoms, 16 k-points, cell with vacuum) on 4 vCPUs (Intel Xeon), summing to 4.2 min.", "r²SCAN single point, 2 runs (cell with vacuum): 26 s (40 atoms, 12 k-points) and 48 s (32 atoms, 100 k-points) on 16 vCPUs (Intel Xeon).", "r²SCAN single point, 4 runs: from 4 s (4 atoms, 156 k-points) to 38 s (28 atoms, 12 k-points, cell with vacuum) on 4 vCPUs, summing to 61 s.", "r²SCAN relaxation in a fixed cell, 2 runs (cell with vacuum, 4 steps): 8 s (16 atoms, 15 k-points) and 12 s (28 atoms, 9 k-points) on 16 vCPUs (AMD EPYC).", "r²SCAN relaxation in a fixed cell, 4 runs (cell with vacuum): from 15 s (24 atoms, 15 k-points, 5 steps) to 19 s (40 atoms, 9 k-points, 4 steps) on 16 vCPUs (Intel Xeon), summing to 65 s.", "r²SCAN single point with band energies, 3 runs (cell with vacuum): from 33 s (32 atoms, 16 k-points, bands at 24 k-points) to 53 s (40 atoms, 12 k-points, bands at 22 k-points) on 16 vCPUs (Intel Xeon), summing to 2.0 min.", "r²SCAN single point with band energies, 2 runs (4 atoms, bands at 1 k-point): 6 s (72 k-points) and 7 s (108 k-points) on 4 vCPUs (Intel Xeon).", "HSE06 single point (4 atoms, 108 k-points): 5 s on 16 vCPUs (AMD EPYC).", "HSE06 single point, 3 runs (cell with vacuum): from 39 s (16 atoms, 12 k-points) to 47 s (28 atoms, 6 k-points) on 16 vCPUs (Intel Xeon), summing to 2.1 min.", "Together these used 3.1 vCPU-hours.", "These runs were for 3 cuts of its faces together."]}}